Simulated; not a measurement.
{"material": "amorphous Ge₁₅As₁₁Se₅₅S₁₉", "nominal_atomic_percent": {"As": 11.0, "Ge": 15.0, "S": 19.0, "Se": 55.0}, "how_its_cells_were_made": "A learned potential (a NEP) cooled 6 melts of about 100 atoms (starting temperature 1200 K) at 0.7 K/ps, under 0.3 GPa, and another, PET-MAD, annealed them. VASP, in r²SCAN+rVV10 without spin, then relaxed each glass's atoms and volume at 0 K. The melts were cooled under a load, which was chosen to bring six trial glasses near their measured densities. So fast a quench leaves more disorder than a real glass has, and the composition may really crystallise or unmix.", "cell": "Number 3 of 6. One cell's values scatter about the glass's.", "atoms_in_the_cell": {"As": 10, "Ge": 15, "S": 19, "Se": 54}, "structure": {"method": "A learned potential's quench, last relaxed in r²SCAN+rVV10 by our DFT code.", "cubic_cell_side_angstrom": 14.341, "positions_angstrom": {"As": [[1.77, 10.05, 8.02], [4.63, 6.28, 1.7], [7.42, 7.06, 11.51], [13.46, 11.9, 9.62], [4.96, 5.72, 8.98], [4.22, 13.37, 13.56], [13.61, 4.31, 0.1], [4.55, 8.62, 13.08], [6.1, 8.28, 7.23], [1.93, 2.2, 14.14]], "Ge": [[10.44, 7.04, 9.96], [10.49, 1.62, 8.65], [0.06, 3.32, 6.06], [8.15, 0.89, 11.48], [9.62, 6.82, 6.61], [9.2, 5.71, 0.64], [4.88, 11.33, 6.63], [13.38, 9.04, 2.0], [8.49, 2.84, 0.07], [12.29, 8.82, 7.58], [4.36, 8.98, 4.12], [6.5, 7.91, 1.67], [12.2, 7.5, 4.31], [12.0, 0.88, 6.13], [1.39, 12.96, 0.98]], "S": [[5.08, 3.73, 7.85], [2.2, 3.99, 6.09], [10.21, 5.55, 8.34], [10.77, 2.68, 6.7], [6.83, 10.29, 6.38], [6.36, 9.41, 3.29], [10.18, 8.97, 6.85], [7.57, 4.77, 13.78], [12.43, 8.09, 9.68], [13.2, 3.72, 4.2], [8.45, 14.06, 4.25], [14.19, 1.15, 6.56], [0.72, 10.15, 3.02], [8.71, 8.42, 10.15], [13.54, 7.69, 6.11], [1.88, 0.72, 1.56], [4.35, 7.63, 5.9], [4.37, 2.08, 3.94], [3.09, 5.23, 10.2]], "Se": [[7.26, 12.71, 2.98], [10.69, 5.76, 4.77], [6.58, 1.45, 0.4], [13.59, 1.84, 3.12], [6.05, 12.77, 10.35], [11.7, 0.54, 3.79], [3.23, 3.92, 4.12], [8.08, 12.82, 0.79], [13.72, 6.78, 2.63], [6.27, 2.52, 5.09], [11.67, 10.97, 10.94], [13.01, 11.07, 7.4], [11.73, 2.74, 10.37], [11.28, 13.02, 12.06], [4.23, 6.28, 13.7], [7.39, 6.7, 5.91], [5.44, 8.27, 10.86], [11.11, 13.8, 7.84], [13.92, 3.14, 9.63], [1.28, 4.06, 1.36], [9.77, 11.17, 0.51], [13.81, 4.72, 7.93], [10.63, 7.05, 13.65], [6.71, 9.13, 14.01], [8.54, 7.03, 2.45], [0.03, 5.82, 12.65], [1.5, 7.65, 8.13], [0.46, 12.8, 13.13], [11.64, 12.47, 14.34], [2.11, 7.17, 10.38], [11.43, 9.51, 3.3], [8.21, 1.81, 9.28], [3.39, 11.7, 0.72], [10.12, 3.7, 1.56], [14.06, 2.24, 13.22], [4.84, 11.67, 12.01], [13.53, 9.34, 13.99], [8.24, 12.86, 11.3], [9.89, 1.71, 12.87], [3.39, 11.04, 4.79], [2.84, 0.93, 8.86], [6.92, 5.1, 10.21], [0.05, 12.23, 2.81], [3.02, 7.93, 2.47], [1.01, 10.53, 10.27], [3.21, 0.11, 6.65], [4.04, 10.49, 8.67], [5.4, 13.65, 6.67], [0.89, 7.66, 13.79], [7.99, 1.82, 3.69], [2.14, 14.21, 12.35], [4.87, 2.03, 9.23], [6.11, 1.78, 12.44], [10.69, 5.55, 11.8]]}}, "density": {"method": "The volume that VASP's r²SCAN+rVV10 gave after the learned potential's quench.", "known_error": "It was about 4% under the measured density in 32 chalcogenide glasses and films.", "g_per_cm3": 3.78}, "thermal_conductivity": {"method": "Calculated by the harmonic theory of Allen and Feldman, in r²SCAN+rVV10 without spin, by our plane-wave PAW DFT code. That relaxed the cell's atoms again at its volume, to 0.003 eV/Å, and found its force constants by perturbation theory, at 300 eV and Γ. They were interpolated to 4×4×4 wavevectors, with the long-ranged forces of the Born charges. A mode's diffusivity sums its couplings to the others by the heat flux, and we gave that sum's delta function a Gaussian's standard deviation of 0.45 meV, which is four spacings of the lower half of the modes. The modes have Bose–Einstein statistics, and the structure is frozen at every temperature. Anharmonicity, the long free paths of sound waves, any electrons' heat and a film's interfaces are left out.", "known_error": "It usually reads low, and it failed its check on changes. For about 35 chalcogenide glasses and films at room temperature, it gave a median of about 0.75 of the measured value, and 0.6 to 1.15 for eight in ten. Most bulk selenides read about 0.7, as did Ge₂Sb₂Te₅, the best-measured film, while one laboratory's films and two Te-rich glasses mostly read high. It followed the changes among bulk Ge–Ga–Se glasses, but among like tellurides it did worse than assuming none. Other temperatures are unchecked, and many such glasses soften or crystallise below 600 K.", "at_300_k_w_per_m_k": 0.134, "along_x_y_and_z_at_300_k_w_per_m_k": [0.13, 0.124, 0.148], "by_temperature_w_per_m_k": {"100 K": 0.121, "150 K": 0.128, "200 K": 0.131, "250 K": 0.133, "300 K": 0.134, "400 K": 0.135, "500 K": 0.135, "600 K": 0.136}}, "dielectric_response": {"method": "Perturbation theory in r²SCAN+rVV10 by our DFT code, on one shifted k-point, with the ions' part from the harmonic modes at Γ. One soft mode can dominate that part in a cell.", "known_error": "These weren't checked against measurements, and defect levels in a quenched cell's gap can inflate them. In 99 chalcogenide cells the electronic constant was a median 6% above that of a method in VASP, and the static one 9%.", "electronic_dielectric_constant": 6.02, "static_dielectric_constant": 7.74, "mean_born_charges_e": {"As": 1.62, "Ge": 2.41, "S": -1.18, "Se": -0.56}}, "run_times": ["r²SCAN+rVV10 relaxation, perturbation theory with a field and Allen–Feldman sums in our DFT code (98 atoms): 833 s on 16 vCPUs (AMD EPYC)."]}